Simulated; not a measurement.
{"formula": "NaLiNbBr6", "space_group": "P-31c", "property": "band gap", "method": {"name": "HSE06, without phonons or spin–orbit coupling", "program": "dft", "known_error": "In our one test on a magnet of a 4d or 5d metal HSE06's gap was about 2 eV wider than the measured one, and in 44 magnetic insulators of 3d metals it missed by 0.7 eV on average."}, "notes": ["An atomic sphere holds only a third to three quarters of a 4d or 5d ion's spin.", "The remaining notes are on the crystal's structure and ground state.", "r²SCAN+rVV10 can choose the wrong magnetic order, or give one to a crystal that really has none."], "caution": "The crystal's structure or ground state is in some doubt; see the notes after the results.", "values": {"band_gap_eV": 1.28, "gap_type": "direct", "valence_top_at": "M", "conduction_bottom_at": "M", "least_direct_gap_eV": 1.28, "sizes_of_the_largest_moments_within_atomic_spheres_μB": {"Nb": 0.7}}, "structure": {"cell": {"a": 6.74, "c": 12.61}, "sites": [["Na", "2b", 0, 0, 0], ["Li", "2c", "1/3", "2/3", 0.25], ["Nb", "2d", "2/3", "1/3", 0.25], ["Br", "12i", 0.0128, 0.363, 0.6316]], "relaxed_in": "r²SCAN+rVV10", "starting_structure": "a calculated one from the Alexandria database"}, "ground_state": {"method": "r²SCAN+rVV10", "program": "dft", "energy_above_hull_meV_per_atom": 35, "band_gap_eV": 0.23, "magnetic_order": "ferromagnetic", "kind_of_order_is_decided_in_this_method": false}, "notes_on_the_results": {"notes": ["Both edges belong to the majority spin.", "The remaining notes are on the crystal's structure and ground state.", "The magnetic order is undecided, since the lowest states are too close to rank with confidence.", "A distortion to a lower symmetry strains the crystal by up to 0.5% and shifts atoms by up to 0.02 Å, which is averaged out in the structure that is given."]}, "run_times": {"this_property": ["HSE06 single point with band energies, 2 runs (18 atoms, 18 k-points, spin-polarised): 65 s (bands at 4 k-points) and 2.5 min (bands at 5 k-points) on 16 vCPUs (Intel Xeon)."]}}